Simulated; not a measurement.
{"formula": "ZnVO3", "space_group": "P-1", "property": "band gap and magnetic moments under pressure", "method": {"name": "r²SCAN+U (U = 1 eV on V), from cells of slightly less and more volume with the shape and atoms relaxed, at 0 K", "program": "dft", "known_error": "In our tests of r²SCAN on nine mostly stiff crystals without moments, the gap's dE/d ln V was on average 1.0 eV from the measured one and its dE/dP 7 meV per GPa, though a soft crystal's error per GPa can be many times that, and those tests say nothing of a magnet's slopes."}, "notes": ["The remaining notes are on the crystal's structure and ground state.", "r²SCAN+U can choose the wrong magnetic order, or give one to a crystal that really has none.", "A U can give moments to a compound with one d electron that really has none, as it does the metal SrVO₃, and VO₂, whose ions really pair.", "With a U, an order of the d orbitals can distort a crystal far more than it really does."], "caution": "Some of these results are doubtful; see the notes after them.", "structure": {"cell": {"a": 4.925, "b": 5.081, "c": 5.422, "alpha": 96.04, "beta": 113.23, "gamma": 117.38}, "sites": [["Zn", "2i", 0.2326, 0.1368, 0.3906], ["V", "2i", 0.3058, 0.6642, 0.9563], ["O", "2i", 0.1335, 0.4384, 0.2168], ["O", "2i", 0.242, 0.2747, 0.754], ["O", "2i", 0.4864, 0.0783, 0.2212]], "relaxed_in": "r²SCAN+U (U = 1 eV on V)", "starting_structure": "a calculated one from the Open Quantum Materials Database"}, "values": {"gap_slope_with_pressure_meV_per_GPa": -14.9, "gap_slope_with_log_volume_eV": 0.64, "least_direct_gap_slope_with_log_volume_eV": 1.62, "log_moment_slope_with_log_volume": 0.21, "hydrostatic_bulk_modulus_GPa": 42.8}, "ground_state": {"method": "r²SCAN+U", "program": "dft", "energy_above_hull_meV_per_atom": 16, "band_gap_eV": 1.18, "magnetic_order": "ferromagnetic", "kind_of_order_is_decided_in_this_method": false}, "notes_on_the_results": {"notes": ["With 0.5% less and more volume (steps of 0.005 in ln V), and the shape and atoms relaxed, in the same magnetic order, the pressure changes by +0.230 and −0.198 GPa, which is a bulk modulus of 42.8 GPa. Each 1% of volume changes a by 0.09%, b by 0.21% and c by 0.12%, and the angles too.", "The r²SCAN+U gap changes by −3.1 meV when squeezed and by +3.3 meV when stretched, so dE/d ln V is 0.64 eV and dE/dP is −14.9 meV per GPa.", "The least direct gap changes by −7.7 meV when squeezed and by +8.5 meV when stretched, so its dE/d ln V is 1.62 eV and its dE/dP is −37.8 meV per GPa.", "The integral of the spin density's size, which is 0.24 μB per atom, changes by −0.11% when squeezed and by +0.10% when stretched, so d ln m/d ln V is 0.21. The net moment doesn't change.", "The usual steps of 2%, with a looser tolerance on the forces, were set aside, since their pressures changed unevenly. That may be the crystal's own response, in which case these results hold only for small changes of volume, or it may be numerical, as where a run ends in a higher electronic state. Even at the small step the two sides' moduli differ by about a tenth or more, so their mean is rough.", "A slope of under 1 eV in the volume is within the method's error, so even its sign is unsure.", "The three cells that give the values were all relaxed in the DFT code. The run times, inputs and messages also cover those of the larger steps.", "The remaining notes are on the crystal's structure and ground state.", "The crystal's relaxation began in space group R-3 with 10 atoms in the primitive cell, and didn't keep that symmetry.", "Another structure of this formula, one built by analogy with a form of MgVO₃, in space group Cmcm, lies 11 meV per atom below the crystal.", "The magnetic order is undecided, since the lowest states are too close to rank with confidence."]}, "run_times": {"this_property": ["r²SCAN+U relaxation in a fixed cell, 14 runs (10 atoms, 392 k-points, spin-polarised): from 29 s (2 steps) to 76 s (6 steps) on 16 vCPUs, summing to 11 min.", "r²SCAN+U single point with band energies, 6 runs (10 atoms, 392 k-points, spin-polarised): from 18 s (bands at 158 k-points) to 29 s (bands at 128 k-points) on 16 vCPUs, summing to 2.2 min.", "Together these used 3.6 vCPU-hours."]}}